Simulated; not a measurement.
{"formula": "YScGa4", "space_group": "Immm", "property": "orbital make-up of the electronic states", "method": {"name": "r²SCAN, with Löwdin's projections of the states", "program": "our DFT code", "known_error": "In our tests on 61 crystals, our DFT code and VASP agreed within 0.05 eV on a centre and 1 point on a share nine times in ten, but another choice of orbitals often changes a share by 10 to 60% of itself, and typically moves a centre by 0.1 eV, or by 0.3 for an early metal's d and 0.7 for a metal's p."}, "notes": ["Our DFT code projects the states on free atoms' orbitals, made orthogonal by Löwdin's method, and our own script averages over energy, so counts and shares are approximate.", "A shell's centre is the mean energy of the middle 80% of its filled states, over all its element's atoms, and its marks are the means around their 10% and 90% points. Its count includes its share of the bonds, so a formally empty shell has one too.", "Energies are from the Fermi level, and states are counted down to −17 eV. A shell may have gaps between its marks, so its centre is a mean and needn't be a level. Weight in a distant band can pull a mark far out, and the centre too.", "Densities of states are of both spins, and are converged to about 5%, except beside narrow peaks and in dips. Those at the Fermi level are averaged over about 0.1 eV, so beside a steep edge they take in its tail.", "The rest of the states lies in shells that aren't named, such as most elements' outer s, or in no orbital, as between the atoms. Most metals' empty p shells aren't projected on, so their neighbours' counts and shares take in part of that weight.", "The d shells of Y and Sc are wide enough to take in part of the neighbours' states, so their weight in the filled states and at the Fermi level can be too high."], "caution": "The crystal's structure or ground state is in some doubt; see the notes after the results.", "structure": {"cell": {"a": 4.13, "b": 7.971, "c": 7.186}, "sites": [["Y", "2a", 0, 0, 0], ["Sc", "2d", 0.5, 0, 0.5], ["Ga", "8l", 0, 0.2437, 0.3339]], "relaxed_in": "r²SCAN", "starting_structure": "a calculated one from the Alexandria database"}, "values": {"filled_shells": {"Y 4d": {"electrons_per_atom": 2.1, "centre_eV": -2.21, "lower_mark_eV": -7.3, "upper_mark_eV": -0.3}, "Sc 3d": {"electrons_per_atom": 1.7, "centre_eV": -1.47, "lower_mark_eV": -5.5, "upper_mark_eV": -0.2}, "Ga 4s": {"electrons_per_atom": 0.9, "centre_eV": -7.4, "lower_mark_eV": -9.7, "upper_mark_eV": -3.5}, "Ga 4p": {"electrons_per_atom": 2.4, "centre_eV": -3.04, "lower_mark_eV": -7.6, "upper_mark_eV": -0.7}}, "states_at_the_fermi_level_per_eV_per_atom": 0.4, "mean_states_per_eV_per_atom_in_ranges_from_the_fermi_level": {"−1.5 to 0 eV": 0.51, "−0.3 to 0 eV": 0.4, "0 to 0.3 eV": 0.39, "0 to 1.5 eV": 0.3}, "shares_at_the_fermi_level_percent": {"Sc 3d": 35, "Y 4d": 31, "Ga 4p": 29, "Ga 4s": 2, "the rest": 3}, "states_at_the_fermi_level_per_eV_per_atom_of_its_element": {"Y 4d": 0.74, "Sc 3d": 0.82, "Ga 4s": 0.014, "Ga 4p": 0.17}}, "ground_state": {"method": "r²SCAN", "program": "our DFT code", "energy_above_hull_meV_per_atom": 40, "magnetic_order": "none"}, "notes_on_the_results": {"notes": ["Within 1.5 eV of the Fermi level the density of states, per eV and atom and averaged over about 0.1 eV, is highest (0.65) at −0.50 eV. Within 1.5 eV of the Fermi level it is lowest (0.12) at +1.10 eV.", "The remaining notes are on the crystal's structure and ground state.", "The crystal's relaxation moved far from the starting structure."]}, "run_times": {"this_property": ["Our DFT code, r²SCAN single point with density of states (6 atoms, 10×10×10 k-mesh, 18×18×18 k-mesh for the density of states): 26 s on 16 vCPUs (AMD EPYC)."]}}